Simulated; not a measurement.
{"formula": "RbTlCdSe2", "space_group": "C2/m", "property": "effective masses", "method": {"name": "r²SCAN+rVV10 without spin–orbit coupling or phonons, as the bare bands' conductivity masses, averaged over each edge's carriers at 300 K", "program": "The DFT code and BoltzTraP2 26.3.1", "known_error": "In our tests against HSE06 with spin–orbit coupling, r²SCAN's mean masses were 8% off for the electrons of 12 semiconductors and 13% off for the holes of nine, which were mostly too light."}, "notes": ["A carrier's mass is the harmonic mean over directions.", "The distance to the next band is the least at one k-point, among the states within 0.1 eV of the edge.", "Spin–orbit coupling on its heavy atoms can change the masses markedly.", "Coordinates of k are in the reciprocal axes of the conventional cell.", "The remaining notes are on the crystal's structure and ground state.", "The gap in r²SCAN+rVV10 is typically 20 to 30% too narrow, by our tests."], "caution": "The crystal's structure or ground state is in some doubt; see the notes after the results.", "values": {"electron_mass_mₑ": 0.59, "electron_masses_by_direction_mₑ": {"along c": 0.35, "along b": 0.44, "normal to the bc plane": 20}, "electron_density_of_states_mass_mₑ": 1.6, "effective_density_of_conduction_states_at_300_K_per_cm3": 5.3e+19, "conduction_bottom_at": "near k = (0.01, 0.47, −0.5)", "distance_to_the_next_conduction_band_eV": 1.05, "hole_mass_mₑ": 1.2, "hole_masses_by_direction_mₑ": {"at 11° from c": 0.62, "at 11° from the normal to the bc plane": 1.6, "along b": 3.7}, "hole_density_of_states_mass_mₑ": 1.6, "effective_density_of_valence_states_at_300_K_per_cm3": 5.2e+19, "valence_top_at": "zone-boundary point k = (0, 0, 0.5)", "distance_to_the_next_valence_band_eV": 0.4}, "structure": {"cell": {"a": 17.397, "b": 4.422, "c": 9.764, "beta": 120.18}, "sites": [["Rb", "4i", 0.2307, 0, 0.2377], ["Tl", "4i", 0.435, 0, 0.1028], ["Cd", "4i", 0.0703, 0, 0.4372], ["Se", "4i", 0.1125, 0, 0.7429], ["Se", "4i", 0.3755, 0, 0.6406]], "relaxed_in": "r²SCAN+rVV10", "starting_structure": "a calculated one from the Alexandria database"}, "ground_state": {"method": "r²SCAN+rVV10", "program": "dft", "energy_above_hull_meV_per_atom": 29, "magnetic_order": "none"}, "notes_on_the_results": {"notes": ["The remaining notes are on the crystal's structure and ground state.", "The crystal's strongest bonds, judged by their lengths, formed layers before its relaxation, and now form a three-dimensional network."]}, "run_times": {"this_property": ["r²SCAN+rVV10 single point with band energies, 5 runs (10 atoms, 36 k-points): from 13 s (bands at 58 k-points) to 29 s (bands at 320 k-points) on 16 vCPUs, summing to 1.8 min.", "r²SCAN+rVV10 single point with band energies (10 atoms, 36 k-points, bands at 1 k-point): 7 s on 4 vCPUs (AMD EPYC).", "BoltzTraP2, band interpolation and Boltzmann transport (10 atoms, 3 bands, 565 irreducible k-points): 5 s on 4 vCPUs (AMD EPYC).", "Together these used 30 vCPU-minutes."]}}